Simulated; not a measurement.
{"formula": "MgSnP2", "space_group": "I-42d", "property": "point defect", "of": {"defect": "Mg on Sn's site"}, "method": {"name": "HSE06 supercell at one k-point, with the atoms held where r²SCAN left them after a search in PBEsol, and corrected for its size", "program": "VASP 6.6.1, with our DFT code for the band gap and the permittivities, and pydefect 0.10.1 for the correction", "known_error": "This sort of defect wasn't checked systematically, but donors' levels deeper than 0.1 eV were 0.3 eV from measured ones on average, and anion vacancies' 0.5 eV; it binds localised holes less deeply than our study in r²SCAN, by up to 2 eV in the widest gaps."}, "notes": ["Charges from +2 to −2 were calculated, in a supercell of 48 atoms whose images lie 11.0 Å apart. There, at one mean-value k-point, away from Γ, VASP relaxed 16 defect structures with PBEsol, and then, with r²SCAN, the best at each charge that the defect held. A relaxation stops, often at its first step in the second functional, once it is predicted to gain under 4 meV more in the first or 8 meV in the second, and that gain is counted. One that runs out of steps may have up to 50 meV left. The size correction (after Kumagai and Oba) uses a static permittivity of 10.4 to 11.1 by axis.", "VASP then ran HSE06 on four of the defect's structures and on the perfect cell, with the atoms held. Those are the states that were stable in r²SCAN or might become so, and the hybrid hasn't tested any other charge. The valence-band top is the perfect cell's highest level, moved by r²SCAN's step from its k-point to the true top, and the gap of 2.1 eV is HSE06's by our DFT code. These values leave out spin–orbit coupling, which hardly changes the ground state's gap.", "This Mg has no valence electron left to give once the defect's charge is −2, so at 0 the further holes are on the host's atoms. Only the nearest neighbours are listed, so longer bonds may be left out.", "The remaining notes are on the crystal's structure and ground state.", "The gap in r²SCAN is typically 20 to 30% too narrow, by our tests."], "caution": "Some of these results are doubtful; see the notes after them.", "structure": {"cell": {"a": 5.901, "c": 11.496}, "sites": [["Mg", "4a", 0, 0, 0], ["Sn", "4b", 0, 0, 0.5], ["P", "8d", 0.2537, 0.25, 0.125]], "relaxed_in": "r²SCAN", "starting_structure": "a calculated one from the Materials Project"}, "values": {"host_band_gap_eV": 2.09, "stable_charges": [0, -1, -2], "further_charges_may_be_stable": true, "transition_levels": [{"charges": "0/-1", "above_valence_band_eV": null, "below_conduction_band_eV": null}, {"charges": "-1/-2", "above_valence_band_eV": 0.62, "below_conduction_band_eV": 1.47}]}, "ground_state": {"method": "r²SCAN", "program": "our DFT code", "energy_above_hull_meV_per_atom": 0, "magnetic_order": "none"}, "notes_on_the_results": {"notes": ["A carrier that is widely spread in r²SCAN isn't shown to be localised in the hybrid. In so small a cell its exchange with itself and the size correction then make its level too deep, so that isn't settled. In our tests such acceptors came out 0.15 to 0.35 eV deeper than measured.", "As the Fermi level rises through the gap, the defect's charge goes from 0 to −1, then −2. (0/−1) isn't settled, and came out 0.13 eV above the valence-band top and 1.96 eV below the conduction-band bottom. (−1/−2) lies 0.62 eV above the valence-band top and 1.47 eV below the conduction-band bottom. No positive state was found to be stable in the gap.", "Counting from the valence-band top, the study from r²SCAN's energies, in the same gap, has (0/−1) not settled; (−1/−2) at 0.73 eV. That study's energy at a charge of −1 isn't plain r²SCAN's, whose self-interaction tends to spread a carrier. The trapped hole's energy is taken from its orbital, as calculated in the same structure without that carrier.", "At a charge of −2, it has 4 P at 2.51 Å, where Sn had 4 P at 2.52 Å. At a charge of −1, with one unpaired electron and 43% of the atoms' spin on one P, it has 4 P at 2.48 to 2.71 Å, where Sn had 4 P at 2.52 Å. At a charge of 0, it has 4 P at 2.43 to 2.85 Å, where Sn had 4 P at 2.52 Å, and lies 0.6 Å off the site, and one P atom has moved 1.3 Å off its site, and two P have formed a bond of 2.27 Å.", "With self-interaction taken out, the study in r²SCAN traps a hole 0.73 eV from the valence-band top, at a charge of −1. Methods can differ by half an eV or more on such a carrier, even on one structure.", "At a charge of +1, r²SCAN's own state would be stable. It is left out, since this method can't put a further hole's energy on the same footing as the trapped first one's, so the defect may well turn positive.", "These further numbers aren't settled. Another state at a charge of −1 isn't counted, since a carrier has a wide orbital, which in so small a cell gains too much by exchange with itself. If it is counted, then by HSE06's own states, at 0, −1 and −2, (0/−1) lies 0.06 eV above the valence-band top, and (−1/−2) lies 0.69 eV above the valence-band top. The energy of so spread a hole depends on the cell. At its one k-point, the perfect crystal's highest filled level lies 0.19 eV below the valence-band top, and the hole gains up to 0.11 eV by exchange with itself."]}, "run_times": {"this_property": ["Our DFT code, r²SCAN single point (8 atoms, 75 k-points): 9 s on 4 vCPUs (Intel Xeon Platinum 8488C).", "Our DFT code, HSE06 single point with band energies (8 atoms, 75 k-points, bands at 3 k-points): 26 s on 16 vCPUs (AMD EPYC).", "Our DFT code, r²SCAN single point with band energies (8 atoms, 5×5×5 k-mesh, bands at 4 k-points): 4 s on 4 vCPUs (AMD EPYC 9R45).", "Our DFT code, r²SCAN DFPT Γ-point phonons, permittivity and Born charges with their ground state (8 atoms, 75 k-points, 7×7×7 k-mesh for the density and further k-points of its own for the field's response): 73 s on 4 vCPUs (Intel Xeon 6975P-C).", "pydefect, finite-size charge corrections, 22 runs: 2 to 4 s each on 4 vCPUs, summing to 46 s.", "Its runs, timed or not, include those on the perfect crystal, and the semilocal search for the defect's structures."]}}